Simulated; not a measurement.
{"formula": "K2AsOF5", "space_group": "I4mm", "property": "spin–orbit splittings at the band edges", "method": {"name": "r²SCAN with spin–orbit coupling", "program": "dft", "known_error": "In our tests on 11 semiconductors with no atom heavier than tellurium, r²SCAN's split-off energies were typically 5% under the measured ones (in Carrier and Wei, arXiv:cond-mat/0403409), while its gaps are usually too narrow, and its spin splittings have had only one test against measurement (Sakano et al., arXiv:1205.3005)."}, "notes": ["The bands, and so the gap, were made self-consistent with spin–orbit coupling, with no atom moved.", "The remaining notes are on the crystal's structure and ground state.", "The gap of a halide in r²SCAN is typically 25 to 35% too narrow, by our tests."], "structure": {"cell": {"a": 5.636, "c": 8.705}, "sites": [["K", "4b", 0, 0.5, 0], ["As", "2a", 0, 0, 0.2401], ["O", "2a", 0, 0, 0.0497], ["F", "2a", 0, 0, 0.4502], ["F", "8c", 0.224, 0.224, 0.2645]], "relaxed_in": "r²SCAN", "starting_structure": "a calculated one from the Alexandria database"}, "values": {"r²SCAN_gap_without_the_coupling_eV": 4.29, "r²SCAN_gap_with_the_coupling_eV": 4.29, "valence_top_at": "Γ", "conduction_bottom_at": "Γ", "valence_spin_splitting_meV": 0, "valence_spin_splitting_coefficient_α_eV_Å": "under 0.05", "conduction_spin_splitting_meV": 0, "conduction_spin_splitting_coefficient_α_eV_Å": "under 0.05"}, "ground_state": {"method": "r²SCAN", "program": "dft", "energy_above_hull_meV_per_atom": 4, "magnetic_order": "none"}, "notes_on_the_results": {"notes": ["Without the coupling, neither edge is a threefold level that lies clear of the other bands, so no split-off energy is given.", "Spins at the valence edge: the band's two branches lie within 1 meV of each other. Near Γ they have no splitting that is linear in k, or one with a coefficient under 0.05 eV Å.", "Spins at the conduction edge: the band's two branches lie within 1 meV of each other. Near Γ they have no splitting that is linear in k, or one with a coefficient under 0.05 eV Å. The fit gives about 0.009, which is too small to be resolved here."]}, "run_times": {"this_property": ["r²SCAN+SOC single point with band energies (9 atoms, 75 k-points, with a search for the band edges over many further k-points): 22 s on 16 vCPUs (Intel Xeon)."]}}